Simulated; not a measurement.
{"formula": "Zr2MoIr", "space_group": "Fm-3m", "property": "orbital make-up of the electronic states", "method": {"name": "r²SCAN, with Löwdin's projections of the states", "program": "our DFT code", "known_error": "In our tests on 61 crystals, our DFT code and VASP agreed within 0.05 eV on a centre and 1 point on a share nine times in ten, but another choice of orbitals often changes a share by 10 to 60% of itself, and typically moves a centre by 0.1 eV, or by 0.3 for an early metal's d and 0.7 for a metal's p."}, "notes": ["Our DFT code projects the states on free atoms' orbitals, made orthogonal by Löwdin's method, and our own script averages over energy, so counts and shares are approximate.", "A shell's centre is the mean energy of the middle 80% of its filled states, over all its element's atoms, and its marks are the means around their 10% and 90% points. Its count includes its share of the bonds, so a formally empty shell has one too.", "Energies are from the Fermi level, and states are counted down to −12 eV, or −17 for Zr 4d and Mo 4d. A shell may have gaps between its marks, so its centre is a mean and needn't be a level. Weight in a distant band can pull a mark far out, and the centre too.", "Densities of states are of both spins, and are converged to about 5%, except beside narrow peaks and in dips. Those at the Fermi level are averaged over about 0.1 eV, so beside a steep edge they take in its tail.", "The rest of the states lies in shells that aren't named, such as most elements' outer s, or in no orbital, as between the atoms. Most metals' empty p shells aren't projected on, so their neighbours' counts and shares take in part of that weight.", "These states are calculated without spin–orbit coupling, which would split Ir 5d."], "values": {"filled_shells": {"Zr 4d": {"electrons_per_atom": 3.0, "centre_eV": -2.15, "lower_mark_eV": -4.2, "upper_mark_eV": -0.5}, "Mo 4d": {"electrons_per_atom": 5.5, "centre_eV": -1.25, "lower_mark_eV": -3.6, "upper_mark_eV": -0.3}, "Ir 5d": {"electrons_per_atom": 7.9, "centre_eV": -3.06, "lower_mark_eV": -3.9, "upper_mark_eV": -1.3}}, "states_at_the_fermi_level_per_eV_per_atom": 0.84, "mean_states_per_eV_per_atom_in_ranges_from_the_fermi_level": {"−1.5 to 0 eV": 1.38, "−0.3 to 0 eV": 1.1, "0 to 0.3 eV": 0.49, "0 to 1.5 eV": 0.4}, "shares_at_the_fermi_level_percent": {"Mo 4d": 48, "Zr 4d": 22, "Ir 5d": 15, "the rest": 14}, "states_at_the_fermi_level_per_eV_per_atom_of_its_element": {"Zr 4d": 0.38, "Mo 4d": 1.61, "Ir 5d": 0.52}}, "structure": {"cell": {"a": 6.591}, "sites": [["Zr", "8c", 0.25, 0.25, 0.25], ["Mo", "4a", 0, 0, 0], ["Ir", "4b", 0.5, 0.5, 0.5]], "relaxed_in": "r²SCAN", "starting_structure": "a calculated one from the Alexandria database"}, "ground_state": {"method": "r²SCAN", "program": "our DFT code", "energy_above_hull_meV_per_atom": 32, "magnetic_order": "none"}, "notes_on_the_results": {"notes": ["Within 1.5 eV of the Fermi level the density of states, per eV and atom and averaged over about 0.1 eV, is highest (2.00) at −0.90 eV. It stays above half of that from −1.28 to −0.08 eV. Within 1.5 eV of the Fermi level it is lowest (0.14) at +0.50 eV."]}, "run_times": {"this_property": ["Our DFT code, r²SCAN single point with density of states (4 atoms, 9×9×9 k-mesh, 17×17×17 k-mesh for the density of states): 10 s on 4 vCPUs (AMD EPYC)."]}}